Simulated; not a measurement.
{"material": "amorphous InGaZnO₄", "defect": "C in place of Ga", "method": "These results are calculated by density functional theory, in the hybrid HSE06 unless a key names another functional. The film is modelled by 6 periodic cells, with no surface, which were chosen from 8 for a low energy and a wide gap. First the learned potential PET-MAD-S 1.6 quenched them from the melt at about 60 K/ps, with springs to keep hot anions from pairing. r²SCAN then aged each by keeping whichever of over 100 local disturbances lowered it, and r²SCAN+rVV10 relaxed it to zero stress. Plain r²SCAN then relaxed its atoms once more. Each site is a random Ga atom of a cell. The film only relaxes about the defect, and isn't melted or annealed with it, so an impurity that was there during growth may be bonded otherwise. Our plane-wave PAW DFT code relaxed each charge at fixed volume and spin, first in r²SCAN (500 eV) from distorted starts and from the neighbouring charges' structures, and then in HSE06 (450 eV) from the best of those, at the k-point (¼, ¼, ¼), with Γ too for the band edges. Spin–orbit coupling and zero-point motion are left out. Charged cells have Kumagai and Oba's correction, and vertical levels that of Gake et al., both in our own code, with the film's dielectric constants from perturbation theory in r²SCAN, at Γ in one to three of its cells.", "known_error": "In our tests, mostly on vacancies, H and main-group guests in oxides and nitrides, a site's thermodynamic level in HSE06 moved by 0.05 eV in VASP at the same structures (root mean square), by 0.2 in a cell four times as large, and by 0.2 with 60% more starts, which moved a mean of six sites by 0.1. Most hardly moved, and a few by 1 eV or more. Those starts moved HSE06's vertical levels by 0.4 eV, and formation energies in both HSE06 and r²SCAN by 0.2, apart from two sites in Si₃N₄. Where we compared them, HSE06's gaps of such cells lay from about 1.5 eV under measured ones (SiO₂ and AlN) to about 1 over (Nb₂O₅), so whether a level near an edge is in a real film's gap isn't settled.", "check_against_measurements": "In HSE06, eleven vertical levels in amorphous oxides were 0.9 eV from measured absorption, photoemission and detrapping energies (root mean square), which misses our bar of 0.6, though an absorption also has the attraction that these leave out. The error in a change was 1.2 eV, against 2.1 for predicting none. HSE06's thermodynamic levels in two silicate glasses failed against redox potentials in melts: under 80% of pairs were in order, and changes were worse than predicting none. A melt compensates each charge and these cells don't, and the errors follow the defect's charge, by about 1 eV for each unit.", "definitions": "A level is the Fermi level at which two relaxed charges are equal in energy, whatever barrier lies between them. A vertical level keeps the atoms of its first charge, and has no attraction between electron and hole. Each method's edges are its own highest filled and lowest empty levels of the same cell with nothing added. They can be tail states, and they and the film's own traps can lie on the miscoordinated atoms that a fast quench leaves. U is the level at which a charge gains an electron less that at which it loses one. It is given only at sites where every carrier is on or beside the defect, and the spin on the C changes in both steps with no bond between anions made or broken, so its mean needn't be the difference of the mean levels. A carrier counts as spread if under about half of it lies in a sphere of 15 atoms' volume. So small a cell can't hold a shallow, hydrogen-like state. A state with no unpaired electron is spin-restricted. Each method has its own state of each charge, which is the lowest that it found, except that one with a spread carrier has to be 0.7 eV lower to count, and one with a carrier trapped elsewhere 0.5 eV. Charges that weren't tried can be lower, as the film itself can trap further carriers. A bond is any contact within 0.45 Å of the covalent radii's sum that no third atom bridges at over 80°. Formation energies have the Fermi level at the method's own valence edge, and exchange atoms with graphite and α-Ga. They leave out what the glass itself gained, where undoing the defect shows a gain. If the C held all the change, its formal valence would be the charge plus 3. An atom's spin or share is that in its Voronoi cell.", "charges_tried": ["+1", "0", "−1"], "site": "5 of 6", "place_angstrom": [9.62, 3.79, 11.62], "bonds_of_the_Ga_that_was_there_in_r2scan": "O at 1.83, O at 1.85, O at 1.85, O at 1.88 Å", "the_host_cells_atoms_by_number_of_bonds_in_r2scan": {"Ga": {"4": 8, "5": 6, "6": 1}, "In": {"5": 9, "6": 6}, "O": {"3": 26, "4": 33, "5": 1}, "Zn": {"4": 9, "5": 6}}, "structure_before_relaxing_made_from_the_r2scan_host": {"lattice_angstrom": [[10.6, -0.059, 0.395], [-0.066, 11.175, 0.141], [0.393, 0.138, 10.858]], "positions_angstrom": {"Ga1": [1.38, 1.58, 4.5], "Ga2": [7.53, 7.0, 7.79], "Ga3": [6.83, 8.03, 1.94], "Ga4": [9.24, 5.79, 5.77], "Ga5": [1.79, 3.6, 10.09], "Ga6": [7.7, 9.01, 9.91], "Ga7": [8.9, 9.95, 2.84], "Ga8": [10.63, 9.94, 10.48], "Ga9": [6.16, 10.02, 4.34], "Ga10": [10.18, 0.3, 7.82], "Ga11": [4.55, 5.73, 8.02], "Ga12": [0.6, 0.94, 1.08], "Ga13": [3.79, 7.86, 2.95], "Ga14": [2.96, 10.73, 3.1], "In15": [4.74, 8.88, 8.29], "In16": [4.04, 1.18, 6.01], "In17": [5.61, 6.95, 5.17], "In18": [6.97, 5.19, 2.85], "In19": [2.23, 6.42, 6.03], "In20": [8.05, 1.34, 9.71], "In21": [6.56, 4.03, 5.97], "In22": [4.73, 2.64, 8.94], "In23": [10.04, 5.07, 8.82], "In24": [2.7, 0.05, 8.93], "In25": [8.59, 1.82, 3.44], "In26": [10.65, 8.45, 7.77], "In27": [0.81, 7.82, 3.64], "In28": [9.82, 7.12, 0.9], "In29": [0.23, 4.5, 3.02], "O30": [0.6, 2.84, 11.37], "O31": [8.21, 6.08, 9.19], "O32": [2.21, 4.14, 2.46], "O33": [0.51, 6.43, 2.05], "O34": [2.48, 11.25, 4.87], "O35": [0.88, 3.6, 8.49], "O36": [1.32, 8.24, 10.39], "O37": [10.33, 5.34, 10.89], "O38": [8.12, 6.76, 2.06], "O39": [5.58, 7.15, 3.04], "O40": [2.74, 2.77, 5.14], "O41": [0.54, 1.57, 6.31], "O42": [2.83, 6.67, 3.99], "O43": [5.39, 4.55, 9.18], "O44": [3.86, 10.44, 7.25], "O45": [8.47, 1.33, 7.61], "O46": [1.84, 1.09, 2.49], "O47": [6.68, 8.7, 5.5], "O48": [3.15, 2.37, 10.46], "O49": [8.86, 3.96, 2.55], "O50": [7.97, 11.05, 4.67], "O51": [1.2, -0.35, -0.07], "O52": [6.78, 8.56, 8.34], "O53": [3.13, 1.77, 7.86], "O54": [9.65, 8.81, 4.06], "O55": [5.58, 0.54, 4.77], "O56": [8.51, 3.34, 10.25], "O57": [6.19, 5.92, 7.02], "O58": [2.16, 9.14, 2.52], "O59": [5.65, 2.38, 6.96], "O60": [4.06, 10.01, 10.06], "O61": [4.07, 7.58, 6.56], "O62": [4.29, 9.35, 4.07], "O63": [10.51, 2.56, 4.36], "O64": [3.48, 7.29, 1.2], "O65": [7.12, 10.67, 10.28], "O66": [7.86, 2.65, 5.19], "O67": [10.95, 5.73, 5.14], "O68": [5.98, 4.92, 0.96], "O69": [9.68, 0.44, 2.34], "O70": [9.35, 9.18, 1.2], "O71": [4.34, 11.2, 1.99], "O72": [1.4, 8.38, 5.66], "O73": [4.21, 7.08, 9.25], "O74": [0.95, 6.62, 7.83], "O75": [9.0, 7.33, 6.73], "O76": [7.11, 1.85, 1.99], "O77": [5.32, 4.84, 4.45], "O78": [6.61, 8.07, 11.09], "O79": [1.01, 10.21, 8.31], "O80": [9.51, 10.02, 7.08], "O81": [9.87, 11.61, 9.85], "O82": [7.02, 9.69, 2.68], "O83": [9.47, 8.56, 9.65], "O84": [2.6, 5.19, 10.42], "O85": [4.55, 2.83, 2.53], "O86": [6.02, 1.85, 10.33], "O87": [9.13, 4.42, 7.02], "O88": [7.72, 5.6, 4.8], "O89": [3.25, 4.88, 7.04], "Zn90": [2.38, 8.95, 0.52], "Zn91": [7.26, 0.97, 6.08], "Zn92": [7.14, 4.77, 10.0], "Zn93": [3.66, 4.05, 3.83], "Zn94": [3.07, 9.4, 5.75], "Zn95": [8.57, 9.28, 5.63], "Zn96": [1.99, 3.18, 6.99], "Zn97": [5.28, 6.62, 10.97], "Zn98": [5.12, -0.26, 0.12], "Zn99": [5.55, 1.21, 2.92], "Zn100": [2.28, 5.76, 1.36], "Zn101": [5.82, 2.95, 1.01], "Zn102": [2.97, 2.49, 1.53], "Zn103": [9.54, 2.65, 6.36], "Zn104": [2.14, 6.77, 9.43], "C105": [9.62, 3.79, 11.62]}}, "gap_in_hse06_ev": 2.5, "gap_in_r2scan_ev": 1.34, "levels": [{"charges": "+1/0", "above_valence_edge_in_hse06_ev": null, "below_conduction_edge_in_hse06_ev": null, "notes_on_hse06": ["Here there is no value, as a carrier is spread over the cell at charge 0."]}, {"charges": "0/−1", "above_valence_edge_in_hse06_ev": null, "below_conduction_edge_in_hse06_ev": null, "notes_on_hse06": ["Here there is no value, as a carrier is spread over the cell at charge 0 and −1."]}], "states_in_hse06": [{"charge": "+1", "unpaired_electrons": 0, "lowest_of_the_charges_tried_at_fermi_levels": "throughout the gap", "formation_energy_in_r2scan_ev": 1.08, "correction_included_in_hse06_ev": -0.02, "bonds_of_the_added_C": "O at 1.26, O at 1.27, O at 1.30 Å", "unpaired_electrons_tried_in_either_method": [0], "starts": {"HSE06": 1, "r²SCAN": 7}, "largest_force_ev_per_angstrom": 0.013, "relaxed_positions_of_atoms_that_moved_over_0.15_angstrom": {"Ga5": [2.13, 3.56, 10.04], "Ga6": [7.7, 9.17, 9.9], "Ga11": [4.63, 5.77, 7.75], "In17": [5.45, 7.02, 5.07], "In18": [6.94, 4.87, 2.72], "In20": [8.25, 1.41, 9.89], "In21": [6.46, 3.92, 6.16], "In22": [5.04, 2.41, 8.75], "In23": [10.22, 5.03, 8.82], "In24": [2.77, -0.1, 8.86], "In25": [8.53, 1.88, 3.59], "In27": [0.66, 7.98, 3.7], "In29": [-0.02, 4.66, 3.09], "O30": [1.31, 2.68, 11.43], "O31": [8.27, 5.88, 9.15], "O32": [1.99, 4.39, 2.73], "O33": [0.43, 6.61, 2.12], "O35": [1.1, 3.62, 8.53], "O38": [7.99, 6.6, 1.83], "O42": [3.32, 6.49, 4.21], "O43": [5.71, 4.32, 8.27], "O45": [8.63, 1.44, 7.8], "O46": [1.71, 0.91, 2.62], "O47": [6.57, 8.78, 5.44], "O48": [3.81, 2.79, 10.36], "O49": [9.27, 3.88, 1.82], "O50": [7.83, 11.19, 4.77], "O53": [3.22, 1.66, 7.9], "O54": [9.56, 9.01, 4.11], "O55": [5.3, 0.57, 4.38], "O56": [9.17, 3.46, 10.57], "O57": [6.41, 6.07, 6.71], "O59": [5.75, 1.93, 6.85], "O60": [4.04, 9.82, 10.03], "O61": [4.08, 7.47, 6.7], "O65": [7.04, 10.85, 10.21], "O66": [7.92, 2.71, 5.43], "O67": [11.08, 5.95, 5.17], "O68": [5.84, 5.02, 0.69], "O69": [9.48, 0.57, 2.21], "O73": [4.37, 6.9, 9.22], "O76": [6.97, 2.73, 2.56], "O77": [5.57, 4.78, 4.47], "O78": [6.48, 8.44, 11.18], "O85": [4.2, 3.02, 2.42], "O86": [6.59, 2.59, 10.16], "O87": [9.4, 4.48, 7.02], "O88": [8.6, 5.17, 4.19], "Zn91": [7.43, 0.98, 6.3], "Zn92": [7.11, 4.54, 9.86], "Zn93": [3.65, 4.27, 3.94], "Zn95": [8.43, 9.34, 5.68], "Zn96": [2.13, 3.13, 6.98], "Zn97": [5.3, 6.78, 11.0], "Zn98": [5.17, -0.88, 0.31], "Zn99": [5.41, 1.57, 2.74], "Zn100": [2.14, 5.8, 1.42], "Zn101": [4.85, 3.35, 0.66], "Zn102": [2.4, 2.67, 1.89], "C105": [9.72, 4.21, 11.44]}}, {"charge": "0", "unpaired_electrons": 1, "carriers": "some spread over the cell", "bonds_of_the_added_C": "O at 1.26, O at 1.27, O at 1.30 Å", "atoms_with_most_spin": [{"atom": "In21", "spin": 0.03, "from_the_added_atom_angstrom": 6.2, "bonds": "O at 2.03, O at 2.10, O at 2.22, O at 2.24, O at 2.29 Å"}], "unpaired_electrons_tried_in_either_method": [1], "starts": {"HSE06": 2, "r²SCAN": 15}, "largest_force_ev_per_angstrom": 0.02, "relaxed_positions_of_atoms_that_moved_over_0.15_angstrom": {"Ga5": [2.13, 3.56, 10.03], "Ga6": [7.7, 9.17, 9.9], "Ga11": [4.63, 5.76, 7.76], "In17": [5.44, 7.0, 5.07], "In18": [6.94, 4.87, 2.72], "In20": [8.26, 1.41, 9.91], "In21": [6.45, 3.9, 6.16], "In22": [5.04, 2.39, 8.77], "In23": [10.22, 5.03, 8.82], "In24": [2.78, -0.1, 8.86], "In25": [8.52, 1.87, 3.6], "In27": [0.66, 7.98, 3.69], "In29": [-0.03, 4.65, 3.09], "O30": [1.3, 2.68, 11.42], "O31": [8.27, 5.88, 9.15], "O32": [1.99, 4.38, 2.72], "O33": [0.42, 6.6, 2.11], "O35": [1.09, 3.61, 8.52], "O38": [7.99, 6.6, 1.83], "O42": [3.31, 6.49, 4.21], "O43": [5.7, 4.3, 8.29], "O45": [8.64, 1.44, 7.81], "O46": [1.71, 0.91, 2.61], "O48": [3.8, 2.79, 10.37], "O49": [9.27, 3.88, 1.82], "O50": [7.83, 11.18, 4.78], "O54": [9.56, 9.01, 4.11], "O55": [5.3, 0.57, 4.38], "O56": [9.18, 3.46, 10.56], "O57": [6.4, 6.07, 6.72], "O59": [5.76, 1.91, 6.86], "O60": [4.04, 9.81, 10.03], "O61": [4.08, 7.47, 6.69], "O65": [7.05, 10.85, 10.21], "O66": [7.92, 2.7, 5.43], "O67": [11.07, 5.95, 5.17], "O68": [5.84, 5.02, 0.69], "O69": [9.47, 0.57, 2.21], "O73": [4.37, 6.89, 9.22], "O76": [6.97, 2.72, 2.56], "O77": [5.57, 4.78, 4.47], "O78": [6.49, 8.44, 11.18], "O85": [4.2, 3.02, 2.42], "O86": [6.6, 2.59, 10.19], "O87": [9.39, 4.48, 7.02], "O88": [8.6, 5.16, 4.19], "Zn91": [7.43, 0.96, 6.32], "Zn92": [7.1, 4.54, 9.85], "Zn93": [3.64, 4.27, 3.94], "Zn95": [8.43, 9.33, 5.69], "Zn96": [2.13, 3.13, 6.98], "Zn97": [5.3, 6.78, 10.99], "Zn98": [5.16, -0.88, 0.3], "Zn99": [5.41, 1.56, 2.72], "Zn100": [2.14, 5.8, 1.42], "Zn101": [4.85, 3.35, 0.66], "Zn102": [2.4, 2.66, 1.87], "C105": [9.72, 4.21, 11.44]}}, {"charge": "−1", "unpaired_electrons": 0, "carriers": "some spread over the cell", "bonds_of_the_added_C": "O at 1.26, O at 1.27, O at 1.30 Å", "unpaired_electrons_tried_in_either_method": [0, 2], "starts": {"HSE06": 1, "r²SCAN": 26}, "largest_force_ev_per_angstrom": 0.022, "relaxed_positions_of_atoms_that_moved_over_0.15_angstrom": {"Ga5": [2.13, 3.56, 10.03], "Ga6": [7.7, 9.17, 9.9], "Ga11": [4.63, 5.74, 7.77], "In17": [5.44, 6.99, 5.07], "In18": [6.94, 4.87, 2.72], "In20": [8.27, 1.41, 9.92], "In21": [6.44, 3.88, 6.17], "In22": [5.05, 2.35, 8.79], "In23": [10.22, 5.03, 8.82], "In24": [2.79, -0.09, 8.86], "In25": [8.52, 1.86, 3.6], "In27": [0.66, 7.98, 3.69], "In29": [-0.02, 4.65, 3.09], "O30": [1.28, 2.68, 11.42], "O31": [8.27, 5.87, 9.16], "O32": [1.98, 4.37, 2.71], "O33": [0.42, 6.6, 2.11], "O35": [1.09, 3.61, 8.52], "O38": [7.99, 6.6, 1.84], "O42": [3.3, 6.49, 4.2], "O43": [5.69, 4.28, 8.31], "O45": [8.65, 1.45, 7.83], "O46": [1.71, 0.92, 2.6], "O48": [3.8, 2.79, 10.39], "O49": [9.27, 3.88, 1.83], "O50": [7.82, 11.16, 4.79], "O54": [9.55, 9.0, 4.11], "O55": [5.3, 0.57, 4.37], "O56": [9.19, 3.45, 10.56], "O57": [6.39, 6.06, 6.74], "O59": [5.77, 1.89, 6.87], "O60": [4.04, 9.8, 10.03], "O61": [4.07, 7.47, 6.69], "O65": [7.06, 10.85, 10.22], "O66": [7.92, 2.68, 5.44], "O67": [11.07, 5.94, 5.17], "O68": [5.85, 5.03, 0.7], "O69": [9.47, 0.57, 2.21], "O73": [4.37, 6.89, 9.22], "O76": [6.98, 2.72, 2.56], "O77": [5.57, 4.78, 4.47], "O78": [6.49, 8.43, 11.17], "O81": [9.97, 11.56, 9.96], "O85": [4.2, 3.02, 2.43], "O86": [6.6, 2.59, 10.21], "O87": [9.39, 4.48, 7.02], "O88": [8.6, 5.15, 4.19], "Zn91": [7.44, 0.94, 6.34], "Zn92": [7.08, 4.54, 9.84], "Zn93": [3.64, 4.26, 3.94], "Zn95": [8.43, 9.32, 5.7], "Zn96": [2.14, 3.14, 6.97], "Zn97": [5.3, 6.78, 10.99], "Zn98": [5.15, -0.87, 0.29], "Zn99": [5.41, 1.55, 2.72], "Zn100": [2.14, 5.8, 1.41], "Zn101": [4.86, 3.36, 0.67], "Zn102": [2.41, 2.66, 1.85], "C105": [9.72, 4.2, 11.44]}}]}